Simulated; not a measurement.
{"material": "Er₂Pt on Ge(001)", "family": "metallic compounds on silicon and germanium", "design": {"semiconductor": "Ge", "face": "(001)", "contact": "Er2Pt"}, "name": "Er₂Pt on Ge(001)", "semiconductor": "Ge", "semiconductor_face": "(001)", "contact": "Er2Pt", "contact_structure": "relaxed from COD 1524412", "contact_space_group": "Pnma", "spin": "none, so any magnetic order is left out", "terminating_element": null, "segregated_element": null, "method": "Periodic cells of alternating semiconductor and contact, each with two interfaces and its own orientation of the contact, which takes the strain. The learned potential PET-MAD chose each cell's endings and arrangement. Our DFT code then relaxed all but the semiconductor's middle in r²SCAN (PAW, 480 eV). A barrier joins r²SCAN's Fermi level to the bulk's HSE06 band edges through the electrostatic potential in that middle, with spin–orbit coupling in the valence edge. It and the interface energy are means of the cell's two interfaces. The interface energy is against the bulk semiconductor and the strained contact, whose strain energy is the learned potential's, at the chemical potentials given, which are in the middle of any range that is left free, and against the pure element for any added atoms. That with no reservoir has each cell at the potentials that favour it least, of those that the two crystals allow. A relaxation has settled once its forces are under 0.12 eV/Å and the next step promises under 0.03 eV, or once they are under 0.35 eV/Å and two steps have gained under 0.03 eV.", "check_against_measurements": {"summary": "This method failed its comparison with measurements on such contacts. Against published barriers of 12 compound contacts on Si and Ge, half of them sputtered nitrides and most with one reading, it was 0.30 eV off (root mean square). The difference between two contacts was 0.36 eV off, which is worse than the 0.26 eV of predicting none, and had the right sign in only 7 of 18 pairs that differ by 0.2 eV or more. Three of the nitrides, including the worst miss, had an amorphous layer at the interface, which the calculation lacks, but it fails without them too. SiGe and interface energies are unchecked. So these values are this method's, and aren't known to be a real contact's.", "properties": {}}, "known_limit": "In the comparison with measurements, six of the seven contacts on Ge whose electron barriers were calculated under 0.35 eV measure 0.49 to 0.60 eV. So a low calculated electron barrier on Ge, or a high one for holes, is probably not a real contact's. Where our DFT code holds a lanthanide's 4f shell in the core, it uses pslibrary's PAW files with an added f projector. That projector was set by agreement with VASP, so a repeat in VASP isn't wholly independent.", "notes": ["the 4f electrons of Er are held in the core, as for a trivalent atom", "every interface is clean and at 0 K; the search lets the outer 3 to 4 Å of each crystal mix, which for a reactive metal can take up most or all of the contact, as that may be only 11 Å thick", "the search is short and can miss the lowest arrangement, and the barriers have no image lowering or band bending", "the k-mesh is shifted to leave out the zone's centre, so states at a band's very edge aren't sampled; a negative barrier means that the Fermi level lies in the band, and its size is rough", "VASP supplied the band edges' small steps from the k-mesh to the true extrema, and the spin–orbit shift", "the learned potential was given Y in place of Er"], "caution": "Some of these results are doubtful; see the notes after them.", "electron_barrier_eV": 0.26, "hole_barrier_eV": 0.39, "hse06_band_gap_eV": 0.65, "interface_energy_J_per_m2": -0.74, "interface_energy_with_no_reservoir_J_per_m2": -0.55, "values_are": "means over the cells", "cells_without_a_result": 0, "barrier_standard_error_eV": 0.08, "barrier_standard_error_is": "from the 0.14 eV by which such a contact's cells usually scatter", "chemical_potentials_against_the_elements_eV": {"Ge": 0.0, "Er": -0.82, "Pt": -1.63}, "cells": [{"contact_face": "(100)", "contact_strains_percent": [3.5, -4.8], "area_angstrom2": 80.5, "formula": "Er29Ge85Pt12", "electron_barrier_eV": 0.34, "hole_barrier_eV": 0.32, "interface_energy_J_per_m2": -0.78, "rough_electron_barriers_at_the_semiconductors_upper_and_lower_faces_from_the_field_in_its_middle_eV": [0.21, 0.46], "k_mesh": [4, 4, 1], "largest_force_eV_per_angstrom": 0.055, "relaxation_settled": true, "thickest_mixed_layer_angstrom": 3.3, "contact_atoms": 41, "contact_atoms_over_3.6_angstrom_from_the_semiconductors": 8, "structure_from_the_learned_potential": {"lattice_angstrom": [[4.013, 8.027, 0.0], [-8.027, 4.013, 0.0], [1.745, 2.244, 36.25]], "species": ["Er", "Er", "Pt", "Pt", "Pt", "Pt", "Ge", "Ge", "Er", "Ge", "Er", "Ge", "Er", "Er", "Er", "Er", "Ge", "Ge", "Er", "Ge", "Ge", "Ge", "Ge", "Ge", "Ge", "Ge", "Ge", "Ge", "Ge", "Ge", "Ge", "Ge", "Ge", "Ge", "Ge", "Ge", "Ge", "Ge", "Ge", "Ge", "Ge", "Ge", "Ge", "Ge", "Ge", "Ge", "Ge", "Ge", "Ge", "Ge", "Ge", "Ge", "Ge", "Ge", "Ge", "Ge", "Ge", "Ge", "Ge", "Ge", "Ge", "Ge", "Ge", "Ge", "Ge", "Ge", "Ge", "Ge", "Ge", "Ge", "Ge", "Ge", "Ge", "Ge", "Ge", "Ge", "Ge", "Ge", "Ge", "Ge", "Ge", "Ge", "Ge", "Ge", "Ge", "Ge", "Ge", "Ge", "Ge", "Ge", "Ge", "Ge", "Ge", "Er", "Er", "Er", "Er", "Er", "Ge", "Ge", "Ge", "Er", "Ge", "Ge", "Pt", "Pt", "Pt", "Pt", "Er", "Er", "Er", "Er", "Er", "Er", "Er", "Er", "Pt", "Pt", "Pt", "Pt", "Er", "Er", "Er", "Er", "Er", "Er"], "cartesian_positions_angstrom": [[-6.224, 3.387, -15.122], [-2.152, 1.454, -15.088], [-3.271, 4.196, -15.002], [0.741, 2.232, -14.987], [-3.486, 8.796, -14.874], [0.536, 6.823, -14.782], [-0.838, 9.116, -13.795], [3.125, 7.089, -13.739], [-2.151, 6.413, -13.598], [-5.13, 5.497, -13.526], [1.908, 4.423, -13.533], [-0.991, 3.645, -13.316], [0.192, 1.224, -12.21], [-3.756, 3.337, -12.153], [-3.146, 9.422, -11.851], [0.762, 7.656, -11.79], [-4.468, 6.777, -11.454], [-1.969, 6.595, -10.659], [-0.294, 4.255, -10.467], [2.333, 5.781, -10.207], [-2.369, 1.92, -9.948], [-6.238, 6.091, -9.872], [-1.207, 10.249, -9.891], [-1.961, 8.156, -8.722], [1.989, 7.848, -8.67], [-2.197, 4.079, -8.508], [-5.928, 4.087, -8.47], [2.026, 4.064, -8.441], [0.003, 7.94, -7.182], [4.001, 7.998, -7.191], [-3.931, 8.071, -7.152], [-0.062, 4.005, -7.102], [-4.04, 4.069, -6.953], [0.003, 9.971, -5.702], [-3.99, 6.104, -5.649], [-4.008, 10.053, -5.697], [-0.01, 1.967, -5.713], [-0.02, 6.004, -5.676], [2.007, 6.02, -4.257], [-2.007, 2.007, -4.257], [-2.007, 6.02, -4.257], [-2.007, 10.033, -4.257], [-6.02, 6.02, -4.257], [2.007, 8.027, -2.838], [-2.007, 4.013, -2.838], [-2.007, 8.027, -2.838], [-6.02, 4.013, -2.838], [-6.02, 8.027, -2.838], [-4.013, 8.027, -1.419], [0.0, 0.0, -1.419], [0.0, 4.013, -1.419], [0.0, 8.027, -1.419], [-4.013, 4.013, -1.419], [-4.013, 10.033, 0.0], [0.0, 2.007, 0.0], [0.0, 6.02, 0.0], [0.0, 10.033, 0.0], [-4.013, 6.02, 0.0], [-2.007, 6.02, 1.419], [-2.007, 10.033, 1.419], [-6.02, 6.02, 1.419], [2.007, 6.02, 1.419], [-2.007, 2.007, 1.419], [-2.007, 8.027, 2.838], [-6.02, 4.013, 2.838], [-6.02, 8.027, 2.838], [2.007, 8.027, 2.838], [-2.007, 4.013, 2.838], [0.0, 4.013, 4.257], [0.0, 8.027, 4.257], [-4.013, 4.013, 4.257], [-4.013, 8.027, 4.257], [0.0, 0.0, 4.257], [-0.027, 6.014, 5.674], [0.002, 10.034, 5.691], [-4.023, 6.026, 5.687], [-3.995, 10.032, 5.69], [-0.017, 2.006, 5.699], [1.99, 5.957, 7.082], [-6.032, 6.06, 7.114], [-1.988, 10.026, 7.127], [-2.017, 2.022, 7.156], [-2.019, 6.049, 7.123], [1.892, 7.938, 8.505], [-5.885, 4.044, 8.51], [-1.956, 4.084, 8.605], [-1.983, 8.031, 8.604], [2.016, 4.021, 8.609], [-3.914, 11.927, 9.91], [-3.941, 8.072, 10.138], [-3.971, 4.1, 10.159], [0.013, 4.077, 10.226], [-0.071, 7.972, 10.225], [-1.984, 1.898, 10.652], [2.138, 6.052, 11.101], [-5.832, 6.103, 11.188], [-1.942, 10.163, 11.32], [-2.087, 6.095, 11.421], [0.184, 0.406, 12.476], [-3.35, 2.994, 12.855], [-3.149, 8.31, 13.306], [-0.376, 3.606, 13.189], [0.82, 6.242, 13.583], [-4.256, 5.841, 13.677], [-5.753, 8.001, 14.163], [-1.639, 1.289, 14.188], [-1.693, 6.035, 14.392], [-5.527, 3.463, 14.229], [-0.468, 8.727, 14.497], [-4.411, 10.61, 14.628], [-2.955, 3.845, 15.71], [-6.758, 5.708, 15.556], [-3.554, 7.48, 16.176], [0.518, 5.432, 16.265], [-1.913, 10.737, 17.042], [2.132, 8.765, 16.984], [-4.691, 5.16, 18.097], [-0.691, 3.151, 18.144], [-0.644, 8.247, 17.587], [-4.672, 10.24, 17.681], [-1.927, 5.684, 18.582], [-5.941, 7.653, 18.591], [-3.492, 2.448, 19.563], [-7.58, 4.477, 19.586], [-2.858, 8.816, 19.906], [1.169, 6.802, 19.961]]}, "structure_relaxed_in_r2scan": {"lattice_angstrom": [[4.013, 8.027, 0.0], [-8.027, 4.013, 0.0], [1.776, 2.301, 35.923]], "species": ["Er", "Er", "Pt", "Pt", "Pt", "Pt", "Ge", "Ge", "Er", "Ge", "Er", "Ge", "Er", "Er", "Er", "Er", "Ge", "Ge", "Er", "Ge", "Ge", "Ge", "Ge", "Ge", "Ge", "Ge", "Ge", "Ge", "Ge", "Ge", "Ge", "Ge", "Ge", "Ge", "Ge", "Ge", "Ge", "Ge", "Ge", "Ge", "Ge", "Ge", "Ge", "Ge", "Ge", "Ge", "Ge", "Ge", "Ge", "Ge", "Ge", "Ge", "Ge", "Ge", "Ge", "Ge", "Ge", "Ge", "Ge", "Ge", "Ge", "Ge", "Ge", "Ge", "Ge", "Ge", "Ge", "Ge", "Ge", "Ge", "Ge", "Ge", "Ge", "Ge", "Ge", "Ge", "Ge", "Ge", "Ge", "Ge", "Ge", "Ge", "Ge", "Ge", "Ge", "Ge", "Ge", "Ge", "Ge", "Ge", "Ge", "Ge", "Ge", "Er", "Er", "Er", "Er", "Er", "Ge", "Ge", "Ge", "Er", "Ge", "Ge", "Pt", "Pt", "Pt", "Pt", "Er", "Er", "Er", "Er", "Er", "Er", "Er", "Er", "Pt", "Pt", "Pt", "Pt", "Er", "Er", "Er", "Er", "Er", "Er"], "cartesian_positions_angstrom": [[-6.237, 3.406, -15.004], [-2.117, 1.469, -15.017], [-3.234, 4.24, -14.923], [0.78, 2.283, -14.928], [-3.471, 8.792, -14.798], [0.534, 6.823, -14.698], [-0.79, 9.196, -13.729], [3.13, 7.122, -13.612], [-2.117, 6.481, -13.547], [-5.12, 5.49, -13.412], [1.936, 4.469, -13.465], [-0.98, 3.672, -13.223], [0.187, 1.3, -12.215], [-3.704, 3.329, -12.136], [-3.145, 9.434, -11.858], [0.765, 7.698, -11.765], [-4.438, 6.806, -11.408], [-1.962, 6.649, -10.681], [-0.278, 4.288, -10.419], [2.36, 5.811, -10.23], [-2.419, 1.942, -9.889], [-6.23, 6.101, -9.87], [-1.197, 10.21, -9.885], [-1.948, 8.152, -8.684], [1.958, 7.852, -8.652], [-2.184, 4.105, -8.497], [-5.937, 4.085, -8.485], [2.011, 4.079, -8.449], [0.001, 7.934, -7.148], [3.991, 7.998, -7.197], [-3.945, 8.068, -7.141], [-0.063, 4.0, -7.083], [-4.044, 4.058, -6.958], [-0.003, 9.976, -5.694], [-3.994, 6.092, -5.648], [-4.01, 10.054, -5.698], [-0.003, 1.966, -5.711], [-0.022, 5.996, -5.658], [2.007, 6.02, -4.257], [-2.007, 2.007, -4.257], [-2.007, 6.02, -4.257], [-2.007, 10.033, -4.257], [-6.02, 6.02, -4.257], [2.007, 8.027, -2.838], [-2.007, 4.013, -2.838], [-2.007, 8.027, -2.838], [-6.02, 4.013, -2.838], [-6.02, 8.027, -2.838], [-4.013, 8.027, -1.419], [0.0, 0.0, -1.419], [0.0, 4.013, -1.419], [0.0, 8.027, -1.419], [-4.013, 4.013, -1.419], [-4.013, 10.033, 0.0], [0.0, 2.007, 0.0], [0.0, 6.02, 0.0], [0.0, 10.033, 0.0], [-4.013, 6.02, 0.0], [-2.007, 6.02, 1.419], [-2.007, 10.033, 1.419], [-6.02, 6.02, 1.419], [2.007, 6.02, 1.419], [-2.007, 2.007, 1.419], [-2.007, 8.027, 2.838], [-6.02, 4.013, 2.838], [-6.02, 8.027, 2.838], [2.007, 8.027, 2.838], [-2.007, 4.013, 2.838], [0.0, 4.013, 4.257], [0.0, 8.027, 4.257], [-4.013, 4.013, 4.257], [-4.013, 8.027, 4.257], [0.0, 0.0, 4.257], [-0.022, 6.016, 5.689], [-0.007, 10.031, 5.694], [-4.018, 6.028, 5.69], [-4.003, 10.029, 5.688], [-0.019, 2.01, 5.687], [2.0, 5.954, 7.089], [-6.041, 6.064, 7.086], [-2.002, 10.036, 7.118], [-2.016, 2.035, 7.14], [-2.02, 6.05, 7.136], [1.971, 7.956, 8.504], [-5.917, 4.061, 8.491], [-1.982, 4.071, 8.618], [-2.002, 8.045, 8.605], [2.028, 3.996, 8.618], [-3.898, 11.816, 9.94], [-3.947, 8.054, 10.174], [-4.007, 4.094, 10.142], [0.004, 4.034, 10.246], [-0.066, 7.99, 10.164], [-2.002, 1.885, 10.676], [2.077, 6.029, 11.031], [-5.805, 6.082, 11.22], [-1.925, 10.141, 11.332], [-2.1, 6.061, 11.508], [0.186, 0.432, 12.486], [-3.287, 2.93, 12.869], [-3.043, 8.374, 13.352], [-0.367, 3.602, 13.172], [0.838, 6.21, 13.52], [-4.269, 5.858, 13.664], [-5.773, 7.99, 14.16], [-1.55, 1.358, 14.259], [-1.667, 6.017, 14.42], [-5.567, 3.397, 14.166], [-0.348, 8.692, 14.502], [-4.46, 10.639, 14.614], [-2.984, 3.843, 15.64], [-6.734, 5.686, 15.507], [-3.542, 7.473, 16.097], [0.55, 5.457, 16.208], [-1.916, 10.682, 16.91], [2.18, 8.817, 16.967], [-4.738, 5.061, 18.066], [-0.653, 3.164, 18.063], [-0.613, 8.206, 17.467], [-4.653, 10.255, 17.636], [-1.947, 5.656, 18.42], [-5.889, 7.654, 18.41], [-3.48, 2.508, 19.363], [-7.533, 4.492, 19.398], [-2.82, 8.828, 19.707], [1.186, 6.853, 19.764]]}}, {"contact_face": "(001)", "contact_strains_percent": [3.2, -5.8], "area_angstrom2": 96.6, "formula": "Er36Ge110Pt18", "electron_barrier_eV": 0.22, "hole_barrier_eV": 0.43, "interface_energy_J_per_m2": -0.86, "rough_electron_barriers_at_the_semiconductors_upper_and_lower_faces_from_the_field_in_its_middle_eV": [0.12, 0.33], "k_mesh": [4, 2, 1], "largest_force_eV_per_angstrom": 0.094, "relaxation_settled": true, "thickest_mixed_layer_angstrom": 4.7, "contact_atoms": 54, "contact_atoms_over_3.6_angstrom_from_the_semiconductors": 12, "structure_from_the_learned_potential": {"lattice_angstrom": [[8.027, 0.0, 0.0], [0.0, 12.04, 0.0], [-0.765, 5.021, 38.907]], "species": ["Pt", "Pt", "Pt", "Ge", "Ge", "Er", "Er", "Er", "Er", "Pt", "Er", "Er", "Pt", "Ge", "Ge", "Ge", "Ge", "Pt", "Ge", "Ge", "Er", "Er", "Er", "Er", "Er", "Er", "Ge", "Ge", "Ge", "Ge", "Ge", "Ge", "Ge", "Ge", "Ge", "Ge", "Ge", "Ge", "Ge", "Ge", "Ge", "Ge", "Ge", "Ge", "Ge", "Ge", "Ge", "Ge", "Ge", "Ge", "Ge", "Ge", "Ge", "Ge", "Ge", "Ge", "Ge", "Ge", "Ge", "Ge", "Ge", "Ge", "Ge", "Ge", "Ge", "Ge", "Ge", "Ge", "Ge", "Ge", "Ge", "Ge", "Ge", "Ge", "Ge", "Ge", "Ge", "Ge", "Ge", "Ge", "Ge", "Ge", "Ge", "Ge", "Ge", "Ge", "Ge", "Ge", "Ge", "Ge", "Ge", "Ge", "Ge", "Ge", "Ge", "Ge", "Ge", "Ge", "Ge", "Ge", "Ge", "Ge", "Ge", "Ge", "Ge", "Ge", "Ge", "Ge", "Ge", "Ge", "Ge", "Ge", "Ge", "Ge", "Ge", "Ge", "Ge", "Ge", "Ge", "Ge", "Ge", "Er", "Er", "Er", "Er", "Er", "Er", "Ge", "Ge", "Ge", "Pt", "Ge", "Pt", "Ge", "Pt", "Ge", "Er", "Pt", "Er", "Er", "Er", "Er", "Pt", "Ge", "Er", "Pt", "Er", "Er", "Er", "Pt", "Pt", "Pt", "Er", "Er", "Er", "Er", "Er", "Er", "Pt", "Pt", "Pt", "Er", "Er", "Er"], "cartesian_positions_angstrom": [[2.556, 7.464, -18.047], [5.038, 3.53, -18.393], [0.618, 2.477, -17.158], [5.871, 5.667, -16.735], [2.349, 9.628, -16.537], [2.915, 4.356, -16.612], [0.174, 11.585, -16.353], [0.084, 7.861, -16.096], [4.103, 11.911, -16.048], [0.173, 4.952, -15.621], [4.135, 7.638, -15.36], [6.237, 2.881, -15.788], [6.026, 9.942, -15.227], [1.883, 1.732, -15.087], [1.948, 6.12, -14.31], [6.5, 5.976, -14.098], [4.221, 4.807, -13.993], [4.136, 2.243, -13.891], [0.093, 9.965, -13.814], [3.959, 9.96, -13.611], [1.956, 11.973, -12.842], [6.014, 12.065, -12.961], [1.737, 3.797, -12.613], [6.12, 8.306, -12.316], [1.971, 8.232, -12.276], [6.022, 3.893, -11.958], [7.981, 1.72, -11.518], [8.025, 6.08, -11.601], [4.001, 6.143, -11.563], [3.974, 1.65, -11.414], [4.122, 10.497, -11.124], [1.75, 10.182, -10.107], [6.43, 10.153, -10.054], [1.928, 1.922, -9.96], [1.993, 6.013, -10.009], [6.044, 6.072, -9.959], [6.034, 1.832, -9.884], [2.022, 8.113, -8.646], [2.001, 4.006, -8.584], [6.018, 4.001, -8.571], [6.032, 8.127, -8.59], [1.977, 12.002, -8.474], [6.067, 11.94, -8.414], [4.005, 4.011, -7.136], [0.026, 8.036, -7.158], [4.01, 8.053, -7.168], [8.031, 4.026, -7.131], [4.006, 12.011, -7.084], [0.023, 0.015, -7.006], [4.014, 2.005, -5.691], [4.011, 6.037, -5.715], [4.009, 10.011, -5.675], [0.002, 2.045, -5.662], [0.004, 6.038, -5.702], [0.007, 10.008, -5.669], [6.02, 10.033, -4.257], [6.02, 2.007, -4.257], [6.02, 6.02, -4.257], [2.007, 10.033, -4.257], [2.007, 2.007, -4.257], [2.007, 6.02, -4.257], [6.02, 12.04, -2.838], [6.02, 4.013, -2.838], [6.02, 8.027, -2.838], [2.007, 12.04, -2.838], [2.007, 4.013, -2.838], [2.007, 8.027, -2.838], [0.0, 8.027, -1.419], [0.0, 0.0, -1.419], [0.0, 4.013, -1.419], [4.013, 8.027, -1.419], [4.013, 0.0, -1.419], [4.013, 4.013, -1.419], [0.0, 10.033, 0.0], [0.0, 2.007, 0.0], [0.0, 6.02, 0.0], [4.013, 10.033, 0.0], [4.013, 2.007, 0.0], [4.013, 6.02, 0.0], [2.007, 6.02, 1.419], [2.007, 10.033, 1.419], [2.007, 2.007, 1.419], [6.02, 6.02, 1.419], [6.02, 10.033, 1.419], [6.02, 2.007, 1.419], [2.007, 8.027, 2.838], [2.007, 12.04, 2.838], [2.007, 4.013, 2.838], [6.02, 8.027, 2.838], [6.02, 12.04, 2.838], [6.02, 4.013, 2.838], [4.013, 4.013, 4.257], [4.013, 8.027, 4.257], [4.013, 0.0, 4.257], [8.027, 4.013, 4.257], [8.027, 8.027, 4.257], [8.027, 0.0, 4.257], [4.021, 6.022, 5.67], [4.001, 10.045, 5.705], [3.998, 1.996, 5.683], [8.034, 6.033, 5.678], [8.019, 10.028, 5.716], [8.032, 1.995, 5.678], [6.018, 1.968, 7.088], [1.996, 1.935, 7.123], [2.02, 6.079, 7.091], [6.024, 6.065, 7.109], [6.003, 10.056, 7.165], [2.0, 10.059, 7.165], [2.0, 4.017, 8.453], [6.047, 4.004, 8.476], [6.044, 0.046, 8.621], [5.898, 8.048, 8.62], [1.926, 12.037, 8.678], [2.139, 8.062, 8.607], [4.016, 4.085, 9.859], [0.024, 4.221, 9.908], [0.039, 8.25, 9.929], [3.997, 12.193, 10.109], [7.983, 0.191, 10.243], [3.95, 8.172, 10.389], [6.059, 6.143, 11.114], [1.95, 6.174, 11.177], [6.027, 10.144, 11.069], [2.067, 2.093, 11.25], [5.974, 2.027, 11.494], [1.783, 10.258, 11.529], [3.908, 4.206, 12.323], [0.184, 4.003, 12.388], [7.952, 8.099, 12.469], [4.114, 11.775, 12.636], [3.963, 9.115, 13.076], [6.062, 4.336, 13.4], [1.869, 0.546, 13.596], [2.095, 4.234, 14.102], [6.085, 0.267, 14.121], [3.946, 6.492, 14.335], [1.694, 8.532, 14.4], [4.08, 2.271, 14.785], [6.458, 9.37, 14.633], [0.15, 6.084, 14.779], [-0.001, 2.405, 14.924], [0.39, 11.437, 15.32], [5.744, 4.54, 15.795], [3.219, 10.78, 15.403], [5.966, 6.915, 16.521], [2.767, 4.516, 17.005], [6.103, 0.17, 17.05], [0.372, 8.679, 17.088], [5.788, 9.542, 17.754], [0.23, 5.467, 17.927], [3.623, 1.785, 17.91], [3.593, 8.04, 17.538], [6.092, 3.45, 18.289], [1.291, 12.177, 17.916], [6.154, 6.717, 19.556], [1.297, 3.069, 19.593], [4.097, 11.241, 19.507], [3.922, 4.716, 19.822], [7.075, 1.124, 19.653], [1.854, 9.615, 19.264], [7.321, 10.16, 20.292], [1.795, 6.67, 19.984], [4.542, 2.246, 20.931]]}, "structure_relaxed_in_r2scan": {"lattice_angstrom": [[8.027, 0.0, 0.0], [0.0, 12.04, 0.0], [-0.793, 4.995, 38.43]], "species": ["Pt", "Pt", "Pt", "Ge", "Ge", "Er", "Er", "Er", "Er", "Pt", "Er", "Er", "Pt", "Ge", "Ge", "Ge", "Ge", "Pt", "Ge", "Ge", "Er", "Er", "Er", "Er", "Er", "Er", "Ge", "Ge", "Ge", "Ge", "Ge", "Ge", "Ge", "Ge", "Ge", "Ge", "Ge", "Ge", "Ge", "Ge", "Ge", "Ge", "Ge", "Ge", "Ge", "Ge", "Ge", "Ge", "Ge", "Ge", "Ge", "Ge", "Ge", "Ge", "Ge", "Ge", "Ge", "Ge", "Ge", "Ge", "Ge", "Ge", "Ge", "Ge", "Ge", "Ge", "Ge", "Ge", "Ge", "Ge", "Ge", "Ge", "Ge", "Ge", "Ge", "Ge", "Ge", "Ge", "Ge", "Ge", "Ge", "Ge", "Ge", "Ge", "Ge", "Ge", "Ge", "Ge", "Ge", "Ge", "Ge", "Ge", "Ge", "Ge", "Ge", "Ge", "Ge", "Ge", "Ge", "Ge", "Ge", "Ge", "Ge", "Ge", "Ge", "Ge", "Ge", "Ge", "Ge", "Ge", "Ge", "Ge", "Ge", "Ge", "Ge", "Ge", "Ge", "Ge", "Ge", "Ge", "Ge", "Er", "Er", "Er", "Er", "Er", "Er", "Ge", "Ge", "Ge", "Pt", "Ge", "Pt", "Ge", "Pt", "Ge", "Er", "Pt", "Er", "Er", "Er", "Er", "Pt", "Ge", "Er", "Pt", "Er", "Er", "Er", "Pt", "Pt", "Pt", "Er", "Er", "Er", "Er", "Er", "Er", "Pt", "Pt", "Pt", "Er", "Er", "Er"], "cartesian_positions_angstrom": [[2.535, 7.037, -17.804], [4.979, 3.443, -18.241], [0.555, 2.44, -17.042], [5.958, 5.752, -16.623], [2.107, 9.942, -15.538], [2.924, 4.291, -16.47], [-0.03, 11.686, -16.358], [0.167, 7.792, -16.004], [4.174, 11.915, -15.979], [0.208, 4.814, -15.446], [4.086, 7.633, -15.39], [6.176, 2.908, -15.688], [6.041, 9.891, -15.089], [1.89, 1.686, -15.067], [1.912, 6.177, -14.246], [6.395, 5.891, -14.088], [4.025, 4.854, -13.685], [4.068, 2.3, -13.803], [0.171, 9.928, -13.806], [3.955, 9.965, -13.614], [1.925, 11.943, -12.875], [6.026, 12.101, -13.08], [1.364, 3.7, -12.934], [6.124, 8.291, -12.36], [1.982, 8.248, -12.258], [6.011, 3.906, -11.903], [7.93, 1.668, -11.5], [8.075, 6.071, -11.584], [4.04, 6.254, -11.444], [3.985, 1.502, -11.399], [4.084, 10.609, -11.079], [1.671, 10.179, -10.103], [6.476, 10.157, -10.13], [1.916, 1.93, -9.99], [2.012, 6.043, -9.972], [6.106, 6.088, -9.922], [6.014, 1.834, -9.862], [2.031, 8.129, -8.608], [2.01, 4.004, -8.591], [6.009, 4.0, -8.542], [6.017, 8.165, -8.582], [1.956, 12.009, -8.489], [6.063, 11.912, -8.433], [3.995, 3.998, -7.126], [0.018, 8.042, -7.161], [4.011, 8.062, -7.145], [8.038, 4.013, -7.136], [3.994, 11.998, -7.1], [0.015, 0.006, -7.01], [4.016, 1.99, -5.696], [4.012, 6.032, -5.716], [4.009, 10.018, -5.665], [0.001, 2.035, -5.664], [0.001, 6.035, -5.709], [0.004, 10.006, -5.667], [6.02, 10.033, -4.257], [6.02, 2.007, -4.257], [6.02, 6.02, -4.257], [2.007, 10.033, -4.257], [2.007, 2.007, -4.257], [2.007, 6.02, -4.257], [6.02, 12.04, -2.838], [6.02, 4.013, -2.838], [6.02, 8.027, -2.838], [2.007, 12.04, -2.838], [2.007, 4.013, -2.838], [2.007, 8.027, -2.838], [0.0, 8.027, -1.419], [0.0, 0.0, -1.419], [0.0, 4.013, -1.419], [4.013, 8.027, -1.419], [4.013, 0.0, -1.419], [4.013, 4.013, -1.419], [0.0, 10.033, 0.0], [0.0, 2.007, 0.0], [0.0, 6.02, 0.0], [4.013, 10.033, 0.0], [4.013, 2.007, 0.0], [4.013, 6.02, 0.0], [2.007, 6.02, 1.419], [2.007, 10.033, 1.419], [2.007, 2.007, 1.419], [6.02, 6.02, 1.419], [6.02, 10.033, 1.419], [6.02, 2.007, 1.419], [2.007, 8.027, 2.838], [2.007, 12.04, 2.838], [2.007, 4.013, 2.838], [6.02, 8.027, 2.838], [6.02, 12.04, 2.838], [6.02, 4.013, 2.838], [4.013, 4.013, 4.257], [4.013, 8.027, 4.257], [4.013, 0.0, 4.257], [8.027, 4.013, 4.257], [8.027, 8.027, 4.257], [8.027, 0.0, 4.257], [4.042, 6.038, 5.689], [4.002, 10.044, 5.711], [3.998, 2.006, 5.679], [8.057, 6.033, 5.711], [8.031, 10.038, 5.715], [8.018, 2.003, 5.65], [6.026, 2.013, 7.084], [1.972, 1.967, 7.066], [2.06, 6.073, 7.125], [6.039, 6.064, 7.155], [6.012, 10.074, 7.148], [2.004, 10.069, 7.171], [2.077, 3.989, 8.448], [6.136, 4.008, 8.544], [6.012, 0.079, 8.603], [6.051, 8.098, 8.65], [1.915, 12.094, 8.621], [2.071, 8.07, 8.616], [4.063, 3.598, 9.864], [0.168, 4.476, 9.924], [0.089, 8.576, 10.073], [3.944, 12.366, 10.075], [7.966, 0.256, 10.156], [4.0, 7.938, 10.171], [6.013, 6.06, 11.132], [1.872, 6.352, 11.474], [5.887, 10.22, 11.095], [1.966, 2.083, 11.384], [6.042, 1.972, 11.587], [1.042, 10.543, 12.329], [3.823, 4.287, 12.219], [0.14, 4.004, 12.368], [7.649, 7.944, 12.507], [3.812, 11.731, 12.472], [3.71, 8.988, 12.629], [5.973, 4.218, 13.372], [1.928, 0.778, 13.844], [2.082, 3.972, 14.124], [6.067, 0.033, 13.84], [3.818, 6.362, 14.297], [1.624, 8.334, 14.216], [4.206, 2.171, 14.741], [6.19, 9.211, 14.53], [0.181, 5.916, 14.747], [-0.159, 2.341, 14.81], [0.369, 11.233, 15.231], [5.682, 4.457, 15.786], [3.152, 10.612, 15.234], [5.875, 6.876, 16.268], [2.696, 4.198, 17.046], [6.124, 0.019, 16.846], [0.304, 8.667, 16.831], [5.698, 9.433, 17.549], [0.275, 5.552, 17.643], [3.816, 1.611, 17.778], [3.501, 7.891, 17.338], [6.414, 3.404, 18.194], [1.348, 12.221, 17.68], [6.12, 6.69, 19.218], [1.508, 2.738, 19.988], [4.056, 11.115, 19.216], [3.988, 4.572, 19.701], [7.248, 1.04, 19.426], [1.806, 9.531, 18.955], [7.296, 10.037, 19.967], [1.754, 6.517, 19.763], [4.83, 2.129, 20.613]]}}, {"contact_face": "(110)", "contact_strains_percent": [6.0, 3.5], "area_angstrom2": 80.5, "formula": "Er28Ge89Pt13", "electron_barrier_eV": 0.23, "hole_barrier_eV": 0.42, "interface_energy_J_per_m2": -0.58, "rough_electron_barriers_at_the_semiconductors_upper_and_lower_faces_from_the_field_in_its_middle_eV": [0.35, 0.11], "k_mesh": [4, 4, 1], "largest_force_eV_per_angstrom": 0.104, "relaxation_settled": true, "thickest_mixed_layer_angstrom": 3.9, "contact_atoms": 41, "contact_atoms_over_3.6_angstrom_from_the_semiconductors": 5, "structure_from_the_learned_potential": {"lattice_angstrom": [[4.013, 8.027, 0.0], [-8.027, 4.013, 0.0], [-5.688, -1.718, 37.04]], "species": ["Er", "Er", "Pt", "Pt", "Ge", "Er", "Er", "Ge", "Ge", "Pt", "Pt", "Ge", "Er", "Er", "Er", "Er", "Er", "Ge", "Ge", "Ge", "Ge", "Ge", "Ge", "Ge", "Ge", "Ge", "Ge", "Ge", "Ge", "Ge", "Ge", "Ge", "Ge", "Ge", "Ge", "Ge", "Ge", "Ge", "Ge", "Ge", "Ge", "Ge", "Ge", "Ge", "Ge", "Ge", "Ge", "Ge", "Ge", "Ge", "Ge", "Ge", "Ge", "Ge", "Ge", "Ge", "Ge", "Ge", "Ge", "Ge", "Ge", "Ge", "Ge", "Ge", "Ge", "Ge", "Ge", "Ge", "Ge", "Ge", "Ge", "Ge", "Ge", "Ge", "Ge", "Ge", "Ge", "Ge", "Ge", "Ge", "Ge", "Ge", "Ge", "Ge", "Ge", "Ge", "Ge", "Ge", "Ge", "Ge", "Ge", "Ge", "Ge", "Ge", "Ge", "Ge", "Ge", "Er", "Er", "Ge", "Er", "Pt", "Er", "Ge", "Er", "Ge", "Ge", "Er", "Er", "Ge", "Pt", "Pt", "Er", "Er", "Pt", "Pt", "Er", "Er", "Er", "Er", "Er", "Pt", "Pt", "Er", "Er", "Er", "Er", "Pt", "Pt", "Er"], "cartesian_positions_angstrom": [[-1.591, 9.666, -17.094], [0.162, 3.576, -15.946], [-1.316, 1.223, -15.375], [-3.116, 7.775, -15.965], [-1.75, 5.721, -15.452], [-4.777, 5.879, -14.752], [-3.698, 11.023, -14.813], [-4.821, 3.141, -14.595], [2.594, 4.745, -15.278], [0.132, 8.958, -14.618], [0.286, 6.099, -13.94], [0.368, 1.768, -13.576], [2.007, 8.076, -12.467], [-2.117, 3.881, -13.065], [-1.957, 7.897, -13.089], [1.932, 4.106, -12.499], [-5.971, 4.04, -11.941], [-3.949, 9.975, -11.718], [-3.925, 6.065, -11.799], [-0.001, 9.94, -11.611], [-0.061, 5.97, -11.475], [-0.072, 2.317, -11.184], [2.055, 6.026, -10.046], [-2.02, 9.905, -10.022], [-2.092, 6.03, -10.093], [-2.166, 1.992, -9.914], [-5.889, 6.134, -9.951], [2.064, 4.088, -8.505], [-2.053, 4.053, -8.569], [-5.985, 3.995, -8.594], [2.036, 7.992, -8.537], [-2.01, 7.967, -8.543], [-0.015, 4.024, -7.149], [-7.988, 4.022, -7.138], [-4.018, 4.021, -7.107], [0.01, 7.999, -7.123], [-3.975, 8.05, -7.07], [-0.0, 10.021, -5.694], [-4.017, 6.024, -5.673], [-4.003, 10.064, -5.674], [0.003, 2.015, -5.7], [-0.002, 6.009, -5.682], [2.007, 6.02, -4.257], [-2.007, 2.007, -4.257], [-2.007, 6.02, -4.257], [-2.007, 10.033, -4.257], [-6.02, 6.02, -4.257], [2.007, 8.027, -2.838], [-2.007, 4.013, -2.838], [-2.007, 8.027, -2.838], [-6.02, 4.013, -2.838], [-6.02, 8.027, -2.838], [-4.013, 8.027, -1.419], [0.0, 0.0, -1.419], [0.0, 4.013, -1.419], [0.0, 8.027, -1.419], [-4.013, 4.013, -1.419], [-4.013, 10.033, 0.0], [0.0, 2.007, 0.0], [0.0, 6.02, 0.0], [0.0, 10.033, 0.0], [-4.013, 6.02, 0.0], [-2.007, 6.02, 1.419], [-2.007, 10.033, 1.419], [-6.02, 6.02, 1.419], [2.007, 6.02, 1.419], [-2.007, 2.007, 1.419], [-2.007, 8.027, 2.838], [-6.02, 4.013, 2.838], [-6.02, 8.027, 2.838], [2.007, 8.027, 2.838], [-2.007, 4.013, 2.838], [0.0, 4.013, 4.257], [0.0, 8.027, 4.257], [-4.013, 4.013, 4.257], [-4.013, 8.027, 4.257], [0.0, 0.0, 4.257], [-0.056, 6.015, 5.695], [0.069, 10.024, 5.633], [-4.051, 6.042, 5.703], [-4.035, 10.022, 5.691], [0.062, 2.011, 5.713], [-1.935, 10.039, 6.993], [1.944, 5.944, 7.108], [-2.069, 6.089, 7.156], [-1.972, 1.918, 7.096], [-5.996, 6.099, 7.232], [-2.043, 3.968, 8.46], [-5.936, 3.954, 8.45], [-1.963, 8.204, 8.586], [1.87, 7.9, 8.55], [1.958, 4.103, 8.764], [-3.941, 11.484, 9.76], [-4.01, 3.831, 9.989], [-3.943, 9.052, 10.067], [-0.271, 4.067, 10.138], [-0.152, 7.873, 10.464], [-1.604, 1.587, 10.81], [-2.931, 6.381, 10.603], [-4.277, 2.117, 11.82], [1.862, 4.376, 11.93], [-0.566, 5.914, 11.959], [-6.08, 4.505, 12.026], [-4.583, 11.068, 12.424], [-2.631, 8.892, 13.117], [-0.595, 1.499, 13.58], [-4.263, 6.44, 13.242], [0.904, 7.907, 13.522], [-2.33, 4.034, 13.48], [0.18, 5.182, 14.37], [-5.18, 9.33, 14.516], [-4.951, 3.165, 14.313], [-6.46, 6.692, 15.07], [-3.535, 11.446, 15.394], [-1.72, 1.13, 16.21], [-1.318, 6.542, 15.978], [-3.757, 8.085, 16.608], [-0.607, 9.237, 16.242], [1.491, 6.429, 16.966], [-4.299, 4.49, 17.042], [-0.995, 3.795, 16.922], [-5.829, 6.698, 17.899], [-2.338, 10.221, 18.181], [1.141, 9.521, 19.004], [-7.696, 4.66, 18.585], [-1.707, 6.865, 18.964], [-4.489, 9.485, 20.081], [0.957, 6.771, 19.853], [-2.178, 4.15, 19.483], [-4.659, 5.422, 20.458]]}, "structure_relaxed_in_r2scan": {"lattice_angstrom": [[4.013, 8.027, 0.0], [-8.027, 4.013, 0.0], [-5.659, -1.526, 36.702]], "species": ["Er", "Er", "Pt", "Pt", "Ge", "Er", "Er", "Ge", "Ge", "Pt", "Pt", "Ge", "Er", "Er", "Er", "Er", "Er", "Ge", "Ge", "Ge", "Ge", "Ge", "Ge", "Ge", "Ge", "Ge", "Ge", "Ge", "Ge", "Ge", "Ge", "Ge", "Ge", "Ge", "Ge", "Ge", "Ge", "Ge", "Ge", "Ge", "Ge", "Ge", "Ge", "Ge", "Ge", "Ge", "Ge", "Ge", "Ge", "Ge", "Ge", "Ge", "Ge", "Ge", "Ge", "Ge", "Ge", "Ge", "Ge", "Ge", "Ge", "Ge", "Ge", "Ge", "Ge", "Ge", "Ge", "Ge", "Ge", "Ge", "Ge", "Ge", "Ge", "Ge", "Ge", "Ge", "Ge", "Ge", "Ge", "Ge", "Ge", "Ge", "Ge", "Ge", "Ge", "Ge", "Ge", "Ge", "Ge", "Ge", "Ge", "Ge", "Ge", "Ge", "Ge", "Ge", "Ge", "Er", "Er", "Ge", "Er", "Pt", "Er", "Ge", "Er", "Ge", "Ge", "Er", "Er", "Ge", "Pt", "Pt", "Er", "Er", "Pt", "Pt", "Er", "Er", "Er", "Er", "Er", "Pt", "Pt", "Er", "Er", "Er", "Er", "Pt", "Pt", "Er"], "cartesian_positions_angstrom": [[-1.732, 9.615, -16.891], [0.158, 3.642, -15.946], [-1.174, 1.21, -15.384], [-3.168, 7.6, -15.983], [-1.759, 5.62, -15.301], [-4.823, 5.819, -14.667], [-3.856, 10.933, -14.593], [-5.047, 3.07, -14.462], [2.609, 4.628, -15.199], [0.287, 9.063, -14.39], [0.368, 6.146, -13.878], [0.387, 1.768, -13.506], [2.022, 8.07, -12.307], [-2.29, 3.687, -13.182], [-1.926, 7.864, -13.21], [2.015, 4.099, -12.467], [-5.994, 4.105, -11.859], [-3.935, 9.958, -11.67], [-3.858, 6.006, -11.869], [-0.046, 9.927, -11.571], [-0.058, 5.842, -11.46], [-0.087, 2.503, -11.192], [2.07, 6.003, -9.999], [-2.031, 9.924, -9.989], [-2.096, 6.029, -10.09], [-2.157, 2.025, -9.914], [-5.914, 6.136, -9.912], [2.062, 4.076, -8.455], [-2.058, 4.065, -8.55], [-6.012, 4.0, -8.553], [2.032, 8.012, -8.535], [-2.018, 7.967, -8.534], [-0.024, 4.033, -7.133], [-8.007, 4.02, -7.116], [-4.027, 4.02, -7.099], [0.005, 8.013, -7.127], [-3.972, 8.046, -7.052], [-0.001, 10.027, -5.69], [-4.019, 6.018, -5.667], [-4.003, 10.058, -5.665], [-0.0, 2.021, -5.696], [-0.003, 6.022, -5.683], [2.007, 6.02, -4.257], [-2.007, 2.007, -4.257], [-2.007, 6.02, -4.257], [-2.007, 10.033, -4.257], [-6.02, 6.02, -4.257], [2.007, 8.027, -2.838], [-2.007, 4.013, -2.838], [-2.007, 8.027, -2.838], [-6.02, 4.013, -2.838], [-6.02, 8.027, -2.838], [-4.013, 8.027, -1.419], [0.0, 0.0, -1.419], [0.0, 4.013, -1.419], [0.0, 8.027, -1.419], [-4.013, 4.013, -1.419], [-4.013, 10.033, 0.0], [0.0, 2.007, 0.0], [0.0, 6.02, 0.0], [0.0, 10.033, 0.0], [-4.013, 6.02, 0.0], [-2.007, 6.02, 1.419], [-2.007, 10.033, 1.419], [-6.02, 6.02, 1.419], [2.007, 6.02, 1.419], [-2.007, 2.007, 1.419], [-2.007, 8.027, 2.838], [-6.02, 4.013, 2.838], [-6.02, 8.027, 2.838], [2.007, 8.027, 2.838], [-2.007, 4.013, 2.838], [0.0, 4.013, 4.257], [0.0, 8.027, 4.257], [-4.013, 4.013, 4.257], [-4.013, 8.027, 4.257], [0.0, 0.0, 4.257], [-0.032, 6.026, 5.67], [0.042, 10.029, 5.641], [-4.044, 6.039, 5.716], [-4.018, 10.026, 5.684], [0.069, 2.005, 5.714], [-1.949, 10.08, 7.048], [1.962, 5.99, 7.068], [-2.033, 6.117, 7.134], [-1.974, 1.935, 7.06], [-5.99, 6.048, 7.268], [-2.085, 3.971, 8.426], [-5.896, 3.936, 8.615], [-1.9, 8.203, 8.622], [1.802, 7.935, 8.516], [1.908, 4.118, 8.664], [-4.053, 11.359, 9.752], [-3.928, 3.444, 10.106], [-4.008, 8.847, 9.949], [-0.247, 3.903, 10.046], [-0.287, 7.884, 10.674], [-1.814, 1.518, 10.801], [-2.896, 6.126, 10.387], [-4.468, 2.105, 12.619], [1.839, 4.264, 11.89], [-0.587, 5.71, 11.848], [-6.146, 4.35, 11.9], [-4.63, 10.994, 12.367], [-2.765, 8.593, 12.912], [-0.642, 1.44, 13.512], [-4.344, 6.266, 12.962], [0.863, 7.687, 13.418], [-2.291, 3.961, 13.405], [0.202, 5.052, 14.308], [-5.13, 9.138, 14.445], [-4.898, 4.142, 14.522], [-6.426, 6.567, 15.01], [-3.521, 11.356, 15.217], [-1.63, 1.192, 16.057], [-1.141, 6.736, 15.86], [-3.66, 8.116, 16.522], [-0.539, 9.525, 15.748], [1.522, 6.563, 16.808], [-4.38, 4.559, 17.199], [-0.982, 3.888, 16.775], [-5.884, 6.897, 17.816], [-2.298, 10.291, 17.896], [1.105, 9.569, 18.684], [-7.699, 4.77, 18.369], [-1.573, 6.951, 18.78], [-4.474, 9.509, 19.842], [1.044, 6.86, 19.645], [-2.276, 4.247, 19.272], [-4.616, 5.755, 20.308]]}}], "notes_on_the_results": {"notes": ["at electron barriers under 0.28 eV the Fermi level is inside r²SCAN's own conduction band, whose electrons may hold the barrier up", "in all of its cells the two crystals have mixed, so the interface isn't abrupt: the barrier there is that of the mixed layer found, and not of the contact's own crystal and face, and the interface energy includes the heat of that reaction, as far as this thin cell and short search let it go", "the search could add or remove atoms at the chemical potentials given, as if from a reservoir, and the interface energy includes what that gained; had the two crystals been their only source, with pure elements left over, the same cells would give −0.55 J/m², or less if those elements reacted in turn"]}, "run_times": ["structure search with the learned potential PET-MAD, 3 runs (126 to 164 atoms): 513 to 876 s each on 16 vCPUs (AMD EPYC).", "r²SCAN relaxation in our DFT code, 3 runs (126 to 164 atoms): 178 to 898 s each on 16 vCPUs (AMD EPYC).", "r²SCAN single point in our DFT code (126 atoms): 505 s on 60 vCPUs (AMD EPYC).", "r²SCAN single point in our DFT code, 2 runs (130 to 164 atoms): 157 to 161 s each on 60 vCPUs (Intel Xeon)."]}